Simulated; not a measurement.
{"formula": "SiSeS", "space_group": "Cmmm", "property": "band gap under pressure", "method": {"name": "r²SCAN+rVV10, from cells of slightly less and more volume with the shape and atoms relaxed, at 0 K", "program": "dft", "known_error": "In our tests of r²SCAN on nine mostly stiff crystals without moments, the gap's dE/d ln V was on average 1.0 eV from the measured one and its dE/dP 7 meV per GPa, though a soft crystal's error per GPa can be many times that."}, "notes": ["Its molecules, chains or layers are only weakly bound to one another, so the modulus, and any slope per GPa, is rough.", "The remaining notes are on the crystal's structure and ground state.", "The gap in r²SCAN+rVV10 is typically 20 to 30% too narrow, by our tests."], "caution": "Some of these results are doubtful; see the notes after them.", "values": {"gap_slope_with_pressure_meV_per_GPa": 7.2, "gap_slope_with_log_volume_eV": -0.1, "least_direct_gap_slope_with_log_volume_eV": -0.36, "hydrostatic_bulk_modulus_GPa": 14.0}, "structure": {"cell": {"a": 9.968, "b": 8.499, "c": 3.508}, "sites": [["Si", "4g", 0.139, 0, 0], ["Se", "4h", 0.2869, 0, 0.5], ["S", "4i", 0, 0.1907, 0]], "relaxed_in": "r²SCAN+rVV10", "starting_structure": "a calculated one from the Alexandria database"}, "ground_state": {"method": "r²SCAN+rVV10", "program": "dft", "energy_above_hull_meV_per_atom": 16, "band_gap_eV": 2.41, "magnetic_order": "none"}, "notes_on_the_results": {"notes": ["With 2% less and more volume (steps of 0.02 in ln V), and the shape and atoms relaxed, the pressure changes by +0.31 and −0.25 GPa, which is a bulk modulus of 14.0 GPa. Each 1% of volume changes a by 0.31%, b by 0.62% and c by 0.07%.", "The r²SCAN+rVV10 gap changes by +2 meV when squeezed and by −3 meV when stretched, so dE/d ln V is −0.10 eV and dE/dP is 7.2 meV per GPa.", "The least direct gap changes by +7 meV when squeezed and by −7 meV when stretched, so its dE/d ln V is −0.36 eV and its dE/dP is 25.5 meV per GPa.", "A slope of under 1 eV in the volume is within the method's error, so even its sign is unsure."]}, "run_times": {"this_property": ["r²SCAN+rVV10 relaxation in a fixed cell, 8 runs (6 atoms, 288 k-points): from 4 s (1 step) to 14 s (5 steps) on 16 vCPUs (AMD EPYC), summing to 64 s.", "r²SCAN+rVV10 single point with band energies, 3 runs (6 atoms, bands at 54 k-points): from 9 s (64 k-points) to 10 s (72 k-points) on 4 vCPUs (AMD EPYC), summing to 28 s.", "Together these used 19 vCPU-minutes."]}}